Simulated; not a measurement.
{"step": "Ir(Me-amd)(CO)* → Ir(Me-amd)* + CO*", "covered_by": "Si*, 24 in the cell, or 15.3 a nm²", "abbreviations": {"Me-amd": "N,N'-dimethylacetamidinate, C4H9N2"}, "face": "IrSi(011)", "about": "Part of a network of reactions for the thermal atomic layer deposition of IrSi on itself. The slab was cut from the crystal at rev-vdW-DF2's lattice (a = 5.556, b = 3.295, c = 6.265 Å), and is 7.4 Å thick, with its lowest 50% of atoms held and Si outermost. In rev-vdW-DF2 it had the lowest surface energy, by only 1 to 3%, of 38 endings of 9 low-index faces that aren't polar, each in its smallest cell, at chemical potentials midway between those of the film's equilibria with its two neighbouring solids. In rev-vdW-DF2's tests of this slab with Cl, CO and an adatom, a finer k-mesh than the energies' moved an energy of adsorption by up to 0.03 eV (1.6%), and more held layers by 0.07 eV (4.1%), where the percentages are of those energies' mean size.", "method": "Plane-wave PAW DFT in our DFT code. rev-vdW-DF2 made the structures and vibrations, from starts that learned potentials proposed, and r²SCAN+rVV10, optB88-vdW and RPBE are single points on those structures. optB88-vdW is close kin to rev-vdW-DF2, so their agreement shows little. RPBE has no dispersion, so it binds large fragments too weakly, to the slab and to each other. A star marks what is adsorbed. Energies are electronic, with no zero-point energy unless they say so. PET-MAD ran with D3 dispersion. The slab is Ir48Si48, with its lowest 48 atoms held, in a cell of 1.57 nm² by 27.5 Å, with a dipole correction. Its k-mesh is 2×2 shifted for structures and 2×2 shifted for energies, which are extrapolated from a Gaussian smearing of 0.2 eV. Each energy had a search for lower electronic states. rev-vdW-DF2's also tested for a magnet, and the other methods have spin only where it found one. In a bond or a structure the slab's atoms are marked (s) and the layer's (l), and z is from the slab's highest atom under the layer alone. Atoms count as bonded within 1.22 times the sum of their covalent radii plus 0.1 Å, and hollows of different stacking aren't told apart. Wavenumbers are with the slab held still, so by the reduced mass the stretch of a bond to one of its atoms is too low, by up to about half where that atom is much the lighter. The layer is held still too, so the stretch of a heavy atom's bond to one of its light atoms can be several times too low. The layer serves as the surface. Its atoms stay near their places in the lowest arrangement found in which all touch the slab, and none of the slab's moves by over about 1.8 Å. Each energy is taken against that layer alone. Whatever the equation names is added to the whole layer. Whether such a layer would form, or last at a process's temperature, isn't tested here. Each reactant and product is at its lowest found, in a cell of its own with the whole layer.", "the_layer_alone_in_rev-vdW-DF2": {"copies_by_their_bonds": {"Si to 2 Ir and 1 Si": 7, "Si to 1 Si": 7, "Si to 1 Ir and 1 Si": 6, "Si to 1 Ir and 2 Si": 3, "Si to 2 Ir": 1}, "contacts_of_bonding_length_between_copies": {"Si–Si": 36}}, "search": "The learned potential PET-MAD began 18 scans and 40 guesses with the bonds half made, and refined the lowest. DFT tried 3 of its lowest paths, and a lower one may exist. Moves between sites are taken to be faster than the step.", "known_errors": ["Against 15 barriers of small molecules on Ru, Rh, Ir and NiAl, derived from measurements (three are those of functionals that match molecular beams, one of them RPBE), the mean absolute error was 0.41 eV (46% of the mean size) in rev-vdW-DF2, 0.50 (55%) in r²SCAN+rVV10, 0.35 (39%) in optB88-vdW and 0.16 (18%) in RPBE. On average rev-vdW-DF2 put the 7 from the gas 0.56 eV (77%) too low, the 5 splittings on the surface 0.29 eV (31%) too low and the 3 recombinations 0.28 eV (22%) too high. In rev-vdW-DF2, 29 differences between them of over 0.2 eV (0.87 on average) were 58% off, and 86% had the right sign. So rev-vdW-DF2 missed our pass mark (0.2 eV and 25%, with differences under 50% off and 85% right in sign). RPBE met it. Trends between faces are barely tested. No measured case had a halogen, a precursor or a large ligand, or was on Mo or a silicide.", "In all 26 whole reactions that were checked against tabulated enthalpies (of metal halides, carbonyls and RuO₄), all four methods put the way from the gaseous precursor to the film too far uphill, by a mean 1.6 to 1.9 eV a molecule (47% to 57% of the mean size). Their spread doesn't show this error, and how it's shared among the steps is unknown.", "That check is of clean faces. Among spectators only two values were checked, water's binding among O on Ru and CO's barrier to burning among O on Rh (with 0.44 of a layer, against the measured 0.5), and the mean absolute error was 0.18 eV (20% of the mean size) in rev-vdW-DF2, 0.33 (37%) in r²SCAN+rVV10, 0.18 (21%) in optB88-vdW and 0.27 (30%) in RPBE. These are too few for a pass.", "A lower arrangement may exist. A fragment that is no step's reactant has seldom had such a start.", "Of 161 random states and tops on covered faces, a search twice as long from another seed found one lower by over 0.1 eV for 29 (18%), by 1.12 eV at most, and only a higher one for 25. It found one for 1 of the 2 that had none.", "In 14 random cases with no spin in the narrower cells, VASP's r²SCAN+rVV10 gave the saddles' heights over their two ends within 0.008 eV of this program's on average (1.0% of their mean size), and 0.04 eV at worst."], "outcome": "The top is a saddle that was converged on DFT's forces, with a negative curvature along its mode. DFT relaxations from its two sides gave the structures before and after it. Those could stop at 0.05 eV/Å, so either may be a shelf and no true minimum.", "top_above_the_reactants_eV": {"covered": {"rev-vdW-DF2": 0.95, "r²SCAN+rVV10": 1.04, "optB88-vdW": 0.9, "RPBE": 1.29, "range": "0.39 eV, 37% of their mean size (0.14 eV without RPBE)"}, "clean": {"rev-vdW-DF2": 1.25, "r²SCAN+rVV10": 1.47, "optB88-vdW": 1.2, "RPBE": 1.25}}, "top_above_the_products_eV": {"covered": {"rev-vdW-DF2": 0.97, "r²SCAN+rVV10": 1.32, "optB88-vdW": 0.84, "RPBE": 0.8, "range": "0.52 eV, 53% of their mean size (0.48 eV without RPBE)"}, "clean": {"rev-vdW-DF2": 0.69, "r²SCAN+rVV10": 0.83, "optB88-vdW": 0.62, "RPBE": 0.65}}, "reaction_energy_eV": {"covered": {"rev-vdW-DF2": -0.02, "r²SCAN+rVV10": -0.28, "optB88-vdW": 0.06, "RPBE": 0.49, "range": "0.77 eV, 362% of their mean size (0.34 eV without RPBE)", "signs": "differ"}, "clean": {"rev-vdW-DF2": 0.57, "r²SCAN+rVV10": 0.63, "optB88-vdW": 0.58, "RPBE": 0.6}}, "rise_of_the_top_from_the_clean_face_eV": {"rev-vdW-DF2": -0.81, "r²SCAN+rVV10": -0.93, "optB88-vdW": -0.9, "RPBE": -0.72, "range": "0.21 eV, 25% of their mean size (0.12 eV without RPBE)", "signs": "agree"}, "rates": {"about": "By transition-state theory, at kT/h over the highest in free energy of the top and the two sides, with no tunnelling, diffusion or count of equivalent paths. Where two fragments meet, a constant is per site, and is to be multiplied by both coverages. The adsorbate's atoms vibrate harmonically on a rigid slab, with imaginary modes and those under 50 cm⁻¹ raised to that, which understates the entropy of what is loosely bound. They leave out the layer's own vibrations and the entropy of its arrangements.", "°C": [200, 300, 400], "forward": {"rev-vdW-DF2_zero_point_change_to_the_top_eV": -0.06, "rev-vdW-DF2_prefactor_over_the_top_at_300_°C_per_s": "3.7e+13", "log10_rate_constant_per_s": {"rev-vdW-DF2": [4.0, 5.8, 7.0], "r²SCAN+rVV10": [3.1, 5.0, 6.3], "optB88-vdW": [4.6, 6.2, 7.4], "RPBE": [0.4, 2.7, 4.4], "range": [4.2, 3.5, 3.0], "range_without_RPBE": [1.5, 1.2, 1.1]}}, "backward": {"rev-vdW-DF2_zero_point_change_to_the_top_eV": -0.06, "rev-vdW-DF2_prefactor_over_the_top_at_300_°C_per_s": "4.5e+14", "log10_rate_constant_per_s": {"rev-vdW-DF2": [4.8, 6.6, 7.9], "r²SCAN+rVV10": [1.0, 3.5, 5.3], "optB88-vdW": [6.1, 7.7, 8.9], "RPBE": [6.5, 8.1, 9.2], "range": [5.5, 4.6, 3.9], "range_without_RPBE": [5.1, 4.2, 3.6]}}}, "in_rev-vdW-DF2": {"apart": {"Ir(Me-amd)(CO)*": "Ir to 4 Si; N to 1 Si", "Ir(Me-amd)*": "Ir to 6 Si; N to 1 Si", "CO*": "C to 3 Si; O to 1 Si"}, "along_the_path": {"before": {"eV_against_the_top_on_the_structures_mesh": -0.69, "parting_Ir1–C17_Å": 1.94, "bonded": "Ir to 5 Si; N to 1 Si"}, "top": {"eV_against_the_top_on_the_structures_mesh": 0.0, "parting_Ir1–C17_Å": 2.8, "bonded": "Ir to 5 Si; N to 1 Si"}, "after": {"eV_against_the_top_on_the_structures_mesh": -0.08, "parting_Ir1–C17_Å": 3.72, "bonded": "Ir to 5 Si; N to 1 Si"}}, "at_the_top": {"bonds_to_the_slab_Å": {"Ir1–Si(l)": [2.35, 2.36, 2.37, 2.44], "Ir1–Si(s)": [2.5], "N6–Si(l)": [1.8]}, "own_bonds_Å": {"C2–N6": 1.47, "N6–C7": 1.36, "C7–C8": 1.5, "Ir1–N12": 2.13, "C7–N12": 1.32, "N12–C13": 1.46, "C17–O18": 1.15}, "bader_charge_e": -2.08, "bader_charges_e": {"Ir1": -1.38, "C2": 0.33, "N6": -1.42, "C7": 1.01, "C8": 0.02, "N12": -1.09, "C13": 0.32, "C17": 1.03, "O18": -1.15}, "work_function_eV": {"the_layer_alone": 4.74, "with_it": 3.86}, "wavenumbers_cm-1": "93i 39 43 56 68 79 92 114 126 143 151 161 166 177 192 231 250 259 305 363 393 528 566 640 829 966 1007 1030 1075 1095 1118 1143 1173 1350 1365 1386 1409 1416 1433 1440 1444 1453 1461 1517 2003 2909 2928 2954 2972 2991 3012 3029 3034 3062", "structure_Å": "Ir1 0.00 0.00 2.34; C2 1.71 -3.36 5.04; H3 1.36 -3.42 6.08; H4 2.81 -3.40 5.02; H5 1.33 -4.23 4.50; N6 1.20 -2.15 4.38; C7 1.30 -0.93 4.94; C8 2.02 -0.78 6.26; H9 2.79 -1.55 6.37; H10 1.31 -0.89 7.10; H11 2.49 0.20 6.33; N12 0.76 0.12 4.33; C13 0.78 1.43 4.99; H14 0.47 1.36 6.04; H15 0.07 2.09 4.47; H16 1.78 1.89 4.93; C17 -2.11 0.37 4.15; O18 -2.51 -0.36 4.94; Si(s) 0.14 -0.48 -0.11; Si(l) 2.19 0.38 1.59; Si(l) -1.91 -1.17 1.37; Si(l) -0.39 1.91 1.03; Si(l) 0.46 -2.29 2.74"}}, "doubts": ["Some of these results are doubtful; see the notes after them."], "notes_on_the_results": {"doubts": ["Ir(Me-amd)(CO)* moves an atom of the slab or the layer by 1.29 Å, so it doesn't simply lie on the face as that was cut.", "Ir(Me-amd)* moves an atom of the slab or the layer by 1.34 Å, so it doesn't simply lie on the face as that was cut.", "CO* moves an atom of the slab or the layer by 1.01 Å, so it doesn't simply lie on the face as that was cut.", "The top moves an atom of the slab or the layer by 1.05 Å, so it doesn't simply lie on the face as that was cut.", "The layer itself may not last. In rev-vdW-DF2 a structure of it in which a copy rose out of contact with the slab lay 0.23 eV lower, and was set aside."]}, "run_times": ["a search for a fragment's layers with the learned potential PET-MAD (132 atoms): 5,184 s on 16 vCPUs (AMD EPYC).", "anneals by molecular dynamics, and relaxations with a learned potential, and not DFT (120 atoms): 86 s on one shared H100.", "relaxations with a learned potential, and not DFT (120 atoms): 2 s on one shared H100.", "rev-vdW-DF2 relaxation of a slab in our DFT code, 5 runs (120 atoms): 141 to 356 s each on 16 vCPUs (AMD EPYC, Intel Xeon).", "rev-vdW-DF2 single point on a slab in our DFT code, with a search for lower electronic states, 4 runs (120 to 138 atoms): 59 to 705 s each on 16 vCPUs (AMD EPYC, Intel Xeon).", "a search for a fragment's poses with the learned potential PET-MAD (138 atoms): 1,491 s on 16 vCPUs (Intel Xeon).", "a search for a step's saddles with the learned potential PET-MAD (138 atoms): 5,354 s on 16 vCPUs (Intel Xeon).", "rev-vdW-DF2 search for a saddle and its ends in our DFT code, with the learned potential PET-MAD choosing the steps (138 atoms): 4,465 s on 16 vCPUs (Intel Xeon).", "r²SCAN+rVV10 single point on a slab in our DFT code, with a search for lower electronic states, 2 runs (120 to 138 atoms): 219 to 356 s each on 16 vCPUs (AMD EPYC, Intel Xeon).", "optB88-vdW single point on a slab in our DFT code, with a search for lower electronic states, 2 runs (120 to 138 atoms): 47 to 71 s each on 16 vCPUs (AMD EPYC, Intel Xeon).", "RPBE single point on a slab in our DFT code, with a search for lower electronic states, 2 runs (120 to 138 atoms): 83 to 157 s each on 16 vCPUs (AMD EPYC, Intel Xeon).", "rev-vdW-DF2 force constants of an adsorbate by finite differences in our DFT code, 3 runs (138 atoms): 1,046 to 2,259 s each on 16 vCPUs (AMD EPYC, Intel Xeon)."]}